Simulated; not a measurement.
{"formula": "MgPd6Bi", "space_group": "P4/mmm", "property": "phonon-limited electrical resistivity", "method": {"name": "Harmonic phonons and their coupling to the electrons by linear response in r²SCAN, without spin–orbit coupling, and then the Boltzmann equation, whose result our own script scales to the converged plasma energy", "program": "dft", "known_error": "In our tests it gave 0.35 to 1.6 times the measured resistivities of 37 compounds, and typically 0.85 times."}, "notes": ["The mesh of phonons stands for a supercell 11 Å wide. The electrons' smearing of 0.4 eV, with which the phonons were calculated, can hide a weak charge-density wave. For the sums over the Fermi surface, the phonons and their coupling were interpolated onto a much denser mesh.", "The resistivity that is given without an axis is the inverse of the conductivity's mean over directions, the mean free path is a mean too, and the plasma energy a root mean square.", "Spin–orbit coupling is left out, which may matter with Bi.", "In our tests on 20 superconductors, λ in r²SCAN was typically 1.5 times the value inferred from experiment."], "caution": "Some of these results are doubtful; see the notes after them.", "values": {"resistivity_300K_microohm_cm": 19, "resistivity_by_axis_300K_microohm_cm": {"a": 18, "c": 22}, "resistivity_rise_300K_percent_per_K": 0.35, "resistivity_77K_microohm_cm": 3.8, "resistivity_of_8nm_wire_along_best_of_three_axes_300K_microohm_cm": 36, "current_weighted_mean_free_path_300K_nm": 12, "drude_lifetime_300K_fs": 16, "electronic_thermal_conductivity_by_wiedemann_franz_300K_W_per_m_K": 39, "plasma_energy_eV": 4.1, "plasma_energy_by_axis_eV": {"a": 4.1, "c": 3.9}, "root_mean_square_fermi_speed_1e6_m_per_s": 0.41, "states_of_both_spins_at_fermi_level_per_eV_per_atom": 0.6, "electron_phonon_coupling_lambda": 0.29, "transport_electron_phonon_coupling": 0.3, "phonon_energy_below_which_half_of_the_transport_coupling_lies_meV": 10, "phonon_energy_below_which_half_of_the_resistivity_at_77K_lies_meV": 9.8}, "structure": {"cell": {"a": 5.653, "c": 4.05}, "sites": [["Mg", "1a", 0, 0, 0], ["Pd", "2f", 0, 0.5, 0], ["Pd", "4k", 0.2438, 0.2438, 0.5], ["Bi", "1c", 0.5, 0.5, 0]], "relaxed_in": "r²SCAN", "starting_structure": "a calculated one from the Alexandria database"}, "ground_state": {"method": "r²SCAN", "program": "dft", "energy_above_hull_meV_per_atom": 0, "magnetic_order": "none"}, "notes_on_the_results": {"notes": ["The density of states is averaged over much less than 0.1 eV, and a mean over that range differs from it.", "In μΩ cm, the resistivity is 1207 times the transport coupling, λ_tr, over the square of the plasma energy in eV, times 0.98 for how fully 300 K excites the phonons, and times 0.88 for the rest: the current favours the states that scatter least, and the bands change within kT of the Fermi level. The rise with temperature and the value at 77 K are by Ziman's formula, which at 77 K lay 10 to 80% above the full Boltzmann equation in our tests.", "The wire is a square one along a, the best of three directions at right angles, whose walls scatter every electron diffusely. Wires in other directions may differ: in our two tests on cubic metals, they gave up to 7% more in NiAl, and about twice as much in ReO₃.", "The mean free path isn't scaled to the converged plasma energy, and its convergence with the mesh for the Fermi surface wasn't checked. With an eighth of the points on the mesh for the Fermi surface, the resistivity comes out within 1%, and the wire's differs by under 1%. The density of states on the mesh for the Fermi surface is 4% above the converged one, so λ is probably about as much too high. The figure that is given for the states at the Fermi level is the converged one, and not the mesh's. The phonons' own mesh wasn't refined. At q = (0.5, 0, 0) and q = (0.5, 0, 0.5) in the reciprocal axes of the cell that is given, where a distortion would double the primitive cell, the phonons are merely interpolated, so an instability there could be missed."]}, "run_times": {"this_property": ["r²SCAN single point, 2 runs (8 atoms): 5 s (72 k-points) and 13 s (686 k-points) on 4 vCPUs (Intel Xeon).", "r²SCAN relaxation (8 atoms, 300 k-points, 2 steps): 11 s on 4 vCPUs (Intel Xeon).", "r²SCAN DFPT electron–phonon coupling with its ground state, Boltzmann resistivity and Eliashberg equations (8 atoms, 216 k-points, 8-point q-mesh, 4,096-point fine k- and q-mesh): 20 min on 60 vCPUs (Intel Xeon).", "Together these used 20 vCPU-hours."]}}